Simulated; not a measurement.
{"formula": "BeCdSn2As4", "space_group": "I-4", "property": "surface energy and band edges", "of": {"face": "(1 0 1)", "terminations": ["As, with Sn at 0.84 Å, As at 1.68 Å and Sn at 2.14 Å beneath it as cut", "Cd, with As at 0.73 Å beneath it as cut"]}, "method": {"name": "r²SCAN+rVV10 on a slab", "program": "dft"}, "notes": ["The cut breaks 5.3 Cd–As (2.61 Å), 2.6 Be–As (2.28 Å) and 2.6 Sn–As (2.64 Å) bonds per nm², for the two new faces together.", "The slab's two sides differ, so its energy and stress are their means, and any pair of numbers is in the order of the terminations.", "The slab is bare and stoichiometric. A learned potential (PET-OMat) chose its cut.", "The values leave out spin–orbit coupling.", "The remaining notes are on the crystal's structure and ground state.", "With spin–orbit coupling a gap in r²SCAN+rVV10 is usually too narrow, so it needn't be nearer the real one than the gap without."], "caution": "Some of these results are doubtful; see the notes after them.", "structure": {"cell": {"a": 5.817, "c": 11.733}, "sites": [["Be", "2a", 0, 0, 0], ["Cd", "2c", 0, 0.5, 0.25], ["Sn", "2b", 0, 0, 0.5], ["Sn", "2d", 0, 0.5, 0.75], ["As", "8g", 0.2238, 0.2248, 0.8854]], "relaxed_in": "r²SCAN+rVV10", "starting_structure": "a calculated one from the Open Quantum Materials Database", "slab": {"atoms": 32, "thickness_A": 20.8, "surface_cell": {"a": 5.82, "b": 7.16, "gamma": 114.0}}}, "values": {"mean_surface_energy_J_per_m2": null, "ionisation_energy_eV": null, "electron_affinity_eV": null}, "ground_state": {"method": "r²SCAN+rVV10", "program": "dft", "energy_above_hull_meV_per_atom": 22, "magnetic_order": "none"}, "notes_on_the_results": {"notes": ["As cut, the slab seems to have an electric field inside, from a polar cut or from charge that passes between its sides, and it wasn't relaxed. Another termination of this face needn't have one. Such a field tilts a slab's levels, and makes its energy depend on its thickness. So its figures are unreliable, and none is given as a value.", "The remaining notes are on the crystal's structure and ground state.", "In r²SCAN+rVV10, a gap as narrow as this crystal's is often half the real one, or less."], "on_the_method": {"known_error": "None applies, since it gives no value."}}, "run_times": {"this_property": ["The learned potential PET-OMat, first guess at the structure, which DFT may not use (8 atoms): 11 s on 4 vCPUs (AMD EPYC).", "The learned potential PET-OMat, screening and relaxations of candidate slabs, 3 runs (at most 128 atoms): from 60 s (1 face) to 8.2 min (14 faces) on 16 vCPUs, summing to 11 min.", "r²SCAN+rVV10 single point, 35 runs: from 11 s (8 atoms, 168 k-points) to 8.6 min (64 atoms, 50 k-points, cell with vacuum) on 16 vCPUs (Intel Xeon), summing to 92 min.", "r²SCAN+rVV10 single point, 2 runs (8 atoms): 53 s (140 k-points) and 54 s (150 k-points) on 4 vCPUs (Intel Xeon).", "r²SCAN+rVV10 relaxation in a fixed cell, 9 runs (cell with vacuum): from 1.7 min (48 atoms, 8 k-points, 6 steps) to 6.4 min (64 atoms, 21 k-points, 6 steps) on 16 vCPUs, summing to 34 min.", "r²SCAN+rVV10 single point with band energies, 3 runs (cell with vacuum): from 3.2 min (56 atoms, 12 k-points, bands at 17 k-points) to 7.7 min (112 atoms, 6 k-points, bands at 14 k-points) on 16 vCPUs (Intel Xeon), summing to 17 min.", "r²SCAN+rVV10 single point with band energies, 2 runs (8 atoms, bands at 1 k-point): 16 s (75 k-points) and 20 s (5×5×5 k-mesh) on 4 vCPUs (Intel Xeon).", "HSE06 single point with band energies (8 atoms, 75 k-points, bands at 1 k-point): 22 s on 16 vCPUs (Intel Xeon).", "HSE06 single point, 4 runs (cell with vacuum): from 4.1 min (40 atoms, 6 k-points) to 20 min (80 atoms, 4 k-points) on 16 vCPUs (Intel Xeon), summing to 47 min.", "Together these used 54 vCPU-hours.", "These runs were for 7 cuts of its faces together."]}}